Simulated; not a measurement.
{"formula": "B0.964Ga0.036As", "space_group": "F-43m", "property": "random alloy", "of": {"alloy": "B1-xGaxAs", "x": 0.036}, "method": {"name": "r²SCAN on a special quasirandom cell of 110 atoms, at 0 K and without the entropy of mixing; the gap is HSE06's without spin–orbit coupling, self-consistent on one k-point, plus what a dense mesh adds in the end members, and with degenerate band edges averaged", "program": "The DFT code, and icet 4.0 for the arrangement", "known_error": "In our tests on 14 alloys of tetrahedral semiconductors, the gap (with spin–orbit coupling, where that was calculated) was on average 0.2 eV narrower than the measured one (mostly at low temperature)."}, "notes": ["In our tests two codes' mixing energies differed by up to 1.3 meV per atom, which here would be 0.07 eV in the interaction parameter.", "The cell holds only 2 Ga atoms, so it is a rough stand-in for a random alloy, above all for the bowing.", "The distances are means over each shared site's 4 nearest atoms.", "Coordinates of k are in the reciprocal axes of the conventional cell."], "structure": {"cell": {"a": 4.817}, "sites": [[{"B": 0.964, "Ga": 0.036}, "4a", 0, 0, 0], ["As", "4c", 0.25, 0.25, 0.25]], "relaxed_in": "r²SCAN", "starting_structure": "one between the relaxed BAs and GaAs, both begun in the structure of BAs, which is a measured one from the Crystallography Open Database"}, "values": {"band_gap_eV": 1.79, "band_gap_with_spin_orbit_eV": 1.72, "gap_type": "indirect", "valence_top_at": "Γ", "conduction_bottom_at": "near k = (0.78, 0, 0)", "bowing_at_this_x_eV": 1.29, "bowing_with_spin_orbit_eV": 1.35, "end_members_gaps_in_this_structure_eV": {"BAs": 1.83, "GaAs": 1.36}, "mixing_energy_meV_per_atom": 27.7, "interaction_parameter_eV_per_shared_site": 1.584, "formation_energy_eV_per_atom": -0.089, "density_g_per_cm3": 5.22, "volume_Å3_per_atom": 13.97, "volume_above_vegards_law_percent": 0.1, "mean_nearest_neighbour_distances_Å": {"B–As": 2.08, "Ga–As": 2.3}}, "ground_state": {"method": "r²SCAN", "program": "dft", "energy_above_hull_meV_per_atom": 46}, "notes_on_the_results": {"notes": ["The gap with spin–orbit coupling is HSE06's, less the 0.07 eV that the coupling takes from r²SCAN's gap in this cell.", "The bowing is of the gap from Γ to near k = (0.78, 0, 0), which is 1.83 eV in BAs and 2.06 in GaAs.", "Among measured and predicted phases the hull is of B6As (R-3m), As and GaAs (F-43m), and lies 18 meV per atom below the end members in this structure, from which the mixing energy is taken.", "The structure is the supercell's average, in BAs's symmetry, and the atoms lie up to 0.23 Å from its sites. A learned potential took the relaxation's first steps, and DFT finished it.", "The formation energy is relative to α-rhombohedral B, α-Ga and black As (not its usual form)."]}, "run_times": {"this_property": ["r²SCAN single point, 2 runs (2 atoms): 2 s (7×7×7 k-mesh, spin-polarised) and 3 s (11×11×11 k-mesh) on 4 vCPUs (AMD EPYC).", "r²SCAN relaxation (2 atoms, 7×7×7 k-mesh, 4 steps): 3 s on 4 vCPUs (Intel Xeon 6975P-C).", "r²SCAN single point with band energies, 2 runs (2 atoms, 7×7×7 k-mesh): 2 s (bands at 8 k-points) and 5 s (bands at 73 k-points) on 4 vCPUs (AMD EPYC).", "The learned potential PET-MAD, first guess at the structure, which DFT may not use (2 atoms): 17 s on 4 vCPUs (AMD EPYC).", "r²SCAN single point, 4 runs (2 atoms): from 6 s (6×6×6 k-mesh, spin-polarised) to 14 s (440 k-points) on 4 vCPUs (Intel Xeon), summing to 35 s.", "r²SCAN relaxation (2 atoms, 7×7×7 k-mesh, 4 steps): 5 s on 4 vCPUs (Intel Xeon).", "r²SCAN relaxation (110 atoms, 2×2×2 k-mesh, 4 steps): 40 s on 16 vCPUs (AMD EPYC).", "r²SCAN single point with band energies, 4 runs (2 atoms): from 5 s (8×8×8 k-mesh, bands at 96 k-points) to 7 s (55 k-points, bands at 4 k-points) on 4 vCPUs (Intel Xeon), summing to 25 s.", "r²SCAN single point with band energies (110 atoms, 1 k-point, bands at 16 k-points): 49 s on 16 vCPUs (AMD EPYC).", "The learned potential PET-MAD, relaxations of the shaken end members, with the choice of their supercell (110 atoms): 39 s on 4 vCPUs (Intel Xeon).", "HSE06 single point with band energies, 4 runs (2 atoms, bands at 4 k-points): from 4 s (55 k-points) to 13 s (7×7×7 k-mesh) on 16 vCPUs, summing to 33 s.", "icet and the learned potential PET-MAD, search for a special quasirandom structure, and its relaxation to start DFT from (110 atoms): 30 s on 4 vCPUs (Intel Xeon).", "r²SCAN+SOC single point with band energies, 2 runs (2 atoms, 55 k-points, bands at 4 k-points): 8 to 13 s each on 4 vCPUs (Intel Xeon).", "r²SCAN+SOC single point with band energies (110 atoms, 1 k-point, bands at 2 k-points): 56 s on 16 vCPUs (AMD EPYC).", "HSE06 single point with unfolded bands (110 atoms, 1 k-point, bands at 3 k-points): 28 min on 16 vCPUs (Intel Xeon).", "Together these used 8.5 vCPU-hours.", "Its runs, timed or not, include those on its pure end members."]}}